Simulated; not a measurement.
{"formula": "BaPdTlPb", "space_group": "Cmc2_1", "property": "optical response and colour of a metal", "method": {"name": "r²SCAN", "program": "dft", "known_error": "In our tests on 21 metals, its reflectance near 633 nm missed the measured one by 4 percentage points in the median, but by 19 to 28 in copper, TiN and AuAl₂, and in an earlier test by 38 in VN."}, "notes": ["The spectrum is that of independent particles, without local fields or spin–orbit coupling. The free electrons' damping isn't calculated, but taken as 0.1 eV. The transitions between bands are smeared by 0.1 eV, and their lifetimes, which would smooth peaks and dips, are left out.", "A reflectance is a flat surface's at normal incidence, and the colour is that of its mirror reflection in daylight. They and ε are means over polarisations. The film is free-standing and has that mean ε, and the sunlight is AM1.5G. The sphere is far smaller than the wavelength, and a value for a range is a mean over photon energy. The dip is the lowest clear local minimum from 390 to 750 nm, and its place is only rough.", "The lowest plasmon is taken as the first energy at which ε₁ rises through zero with an ε₂ under 2, or under 5 if that zero is sharp. The strongest peak of energy loss can lie far higher. Over 8 eV ε₁ often grazes zero, so the plasmon can be many eV wide, and another zero could have counted. Its energy hasn't been tested against measurement."], "structure": {"cell": {"a": 4.591, "b": 12.202, "c": 8.201}, "sites": [["Ba", "4a", 0, 0.0549, 0], ["Pd", "4a", 0, 0.2194, 0.4956], ["Tl", "4a", 0, 0.3466, 0.1954], ["Pb", "4a", 0, 0.3377, 0.8004]], "relaxed_in": "r²SCAN", "starting_structure": "a calculated one from the Open Quantum Materials Database"}, "values": {"unscreened_plasma_energy_of_free_electrons_eV": 3.77, "least_unscreened_plasma_energy_over_polarisations_eV": 3.6, "polarisation_of_plasmon_and_onset": "none, as they are those of the mean ε", "lowest_plasmon_eV": 10.1, "interband_onset_eV": null, "reflectance_percent": {"450 nm": 51, "550 nm": 50, "633 nm": 49, "650 nm": 49}, "permittivity_at_633_nm": {"ε1": 2.0, "ε2": 17}, "dip_in_reflectance": {"wavelength_nm": 610, "reflectance_percent": 48}, "interband_ε2": {"0.5 eV": 47, "0.75 eV": 38, "1 eV": 25, "1.25 eV": 16, "1.5 eV": 17, "2 eV": 16, "3 eV": 13, "5 eV": 5.5}, "colour_CIELAB": {"L*": 76, "a*": -2, "b*": -1, "C*": 2}, "sunlight_absorbed_by_an_opaque_piece_percent": 45, "daylight_through_a_10_nm_film_percent": 26, "width_of_hyperbolic_range_eV": 0.0, "absorption_of_a_small_sphere_in_water_um2_per_um3": {"400 to 700 nm": 17, "700 to 1350 nm": 7.5}, "mean_interband_ε2_from_800_to_2500_nm": 28}, "ground_state": {"method": "r²SCAN", "program": "dft", "energy_above_hull_meV_per_atom": 0, "magnetic_order": "none"}, "notes_on_the_results": {"notes": ["The free electrons' plasma energy is 3.77 eV (3.9 along a, 3.6 along b and 3.8 along c). The mean ε₁ first rises through zero at 1.42 eV, but with an ε₂ of 17 that is too damped to count as a plasmon. The lowest zero that is sharp, or has little loss, is the plasmon at 10.10 eV.", "The mean ε₂ of the transitions between bands is already over 1 at 0.3 eV, the lowest energy that is looked at, so no onset is given. A clear window, in which it stays under 1 just above the plasmon, is looked for only where the plasmon lies under 5 eV.", "At 633 nm, depending on the polarisation, it reflects 49% along a, 45% along b and 51% along c, a contrast of 7 points by the unrounded values.", "The absorption of a small sphere of it in water has no strong, clear peak between 0.5 and 5 eV, but rises to 90 μm² per μm³ by 5 eV. The sphere's plasmon needs ε₁ near −3.5 and a small ε₂.", "From 1.29 eV to 1.95 eV, ε₁ is negative for one polarisation and positive for another, and that is the widest of several such stretches. But to count as hyperbolic it has to be larger in size than ε₂ in both, and no such range is 0.05 eV wide. Within that stretch it comes nearest at 1.52 eV, where ε is 2.6 + 22i along a, −3.1 + 15i along b and 2.9 + 14i along c."]}, "run_times": {"this_property": ["r²SCAN single point with independent-particle optics (8 atoms, 300 k-points, 140 bands, k·p interpolation between the k-points): 2.1 min on 4 vCPUs (AMD EPYC)."]}}